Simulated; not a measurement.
{"formula": "FrAuBr3", "space_group": "I4/mmm", "property": "Mössbauer parameters", "of": {"nucleus": "197Au"}, "method": {"name": "r²SCAN+rVV10", "program": "dft", "known_error": "Those of linear gold(I) were 11 to 38% too small, and those of square-planar gold(III) up to 1.9 mm/s off, most of all where the measured one is near zero."}, "notes": ["Spin–orbit coupling is left out, which can move the gradients at and beside Au. In our tests it moved some heavy elements' by next to nothing, and Bi's in Bi₂Se₃ by over half.", "The remaining notes are on the crystal's structure and ground state.", "Nearly all the compounds of Fr from which the hull is built are copies of like elements' compounds, so a missing competing phase is likelier than usual."], "caution": "The crystal's structure or ground state is in some doubt; see the notes after the results.", "structure": {"cell": {"a": 7.726, "c": 11.339}, "sites": [["Fr", "4d", 0, 0.5, 0.25], ["Au", "2a", 0, 0, 0], ["Au", "2b", 0, 0, 0.5], ["Br", "4e", 0, 0, 0.2156], ["Br", "8h", 0.272, 0.272, 0]], "relaxed_in": "r²SCAN+rVV10", "starting_structure": "a guess, made by putting other elements into another crystal's structure, with its cell estimated from like compounds, by learned potentials and a fit to DFT's volumes"}, "values": {"sites": {"Au1": {"isomer_shift_mm_per_s": null, "quadrupole_splitting_mm_per_s": -3.27, "Vzz_1e21_V_per_m2": -30.9, "asymmetry": 0, "Vzz_axis": "along c (towards a neighbouring Br)"}, "Au2": {"isomer_shift_mm_per_s": null, "quadrupole_splitting_mm_per_s": 0.5, "Vzz_1e21_V_per_m2": 4.68, "asymmetry": 0, "Vzz_axis": "along c"}}}, "ground_state": {"method": "r²SCAN+rVV10", "program": "dft", "energy_above_hull_meV_per_atom": 0, "magnetic_order": "none"}, "notes_on_the_results": {"notes": ["The parameters are for atoms at rest. Velocities are for the γ ray of 77.3 keV. The splitting has the sign of eQVzz, for the ground level's tabulated quadrupole moment Q of +547 mb (Stone, IAEA, INDC(NDS)-0833, 2021). A site's number counts its element's sites in the structure's order.", "At Au1 the isomer shift comes out as −0.30 mm/s.", "At Au2 the isomer shift comes out as +0.03 mm/s.", "By Löwdin's projections in the DFT code, Au1's d orbitals hold 9.63 electrons, and dxy + dx²−y² − (dxz + dyz)/2 − dz² is +0.20, with z along the axis of Vzz; Au2's d orbitals hold 9.44 electrons, and dxy + dx²−y² − (dxz + dyz)/2 − dz² is −0.41, with z along the axis of Vzz. These counts move charge from anions to cations, so they compare only between sites with like neighbours, and to about 0.03 electron. A positive imbalance makes Vzz more positive, but uneven p orbitals, which aren't counted, often outweigh it.", "The isomer shift is against a source in Pt, from the density at the nucleus by a straight line that is fitted to the measured shifts of 12 sites. It misses those by nearly a fifth of their range, so the shift isn't given as a value.", "The remaining notes are on the crystal's structure and ground state.", "The crystal's relaxation began in space group C2/m with 10 atoms in the primitive cell, and ended within 0.03 Å of the higher symmetry of space group I4/mmm.", "In our tests on compounds of Rh, Ir, Pd, Pt or Au with oxygen or a halogen, so narrow a gap in r²SCAN+rVV10 was typically 45 to 65% narrower than HSE06's, which may itself be too wide."]}, "run_times": {"this_property": ["r²SCAN+rVV10 single point with electric field gradients (10 atoms, 5×5×5 k-mesh): 26 s on 4 vCPUs (Intel Xeon).", "r²SCAN+rVV10 single point (10 atoms, 5×5×5 k-mesh): 26 s on 16 vCPUs (Intel Xeon).", "Together these used 8.7 vCPU-minutes."]}}